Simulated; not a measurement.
{"formula": "BaLa4Sb5", "space_group": "Immm", "property": "Mössbauer parameters", "of": {"nucleus": "121Sb"}, "method": {"name": "r²SCAN+rVV10", "program": "dft", "known_error": "In our tests its isomer shifts missed 16 measured ones by 0.5 mm/s on average, and its quadrupole couplings missed 83 measured ones of various elements, three of them Sb's, by 10% in the median."}, "notes": ["The parameters are for atoms at rest. Velocities are for the γ ray of 37.13 keV. The coupling is eQVzz, for the ground level's tabulated quadrupole moment Q of −543 mb (Stone, IAEA, INDC(NDS)-0833, 2021). A site's number counts its element's sites in the structure's order.", "The isomer shift is against InSb, from the density at the nucleus by a straight line that is fitted to the measured shifts of 16 sites. In our tests that line put InSb itself at +0.47 mm/s, and not at zero. How well it ranks similar crystals hasn't been tested.", "Spin–orbit coupling is left out, which can move the gradients at and beside Sb. In our tests it moved some heavy elements' by next to nothing, and Bi's in Bi₂Se₃ by over half.", "Where the asymmetry is near 1, the signs and Vzz's axis say little."], "caution": "Some of these results are doubtful; see the notes after them.", "structure": {"cell": {"a": 4.656, "b": 6.621, "c": 23.537}, "sites": [["Ba", "2a", 0, 0, 0], ["La", "4i", 0, 0, 0.2028], ["La", "4i", 0, 0, 0.4001], ["Sb", "2d", 0.5, 0, 0.5], ["Sb", "4j", 0.5, 0, 0.1091], ["Sb", "4j", 0.5, 0, 0.3015]], "relaxed_in": "r²SCAN+rVV10", "starting_structure": "a calculated one from the Alexandria database"}, "values": {"sites": {"Sb1": {"isomer_shift_mm_per_s": 0.71, "quadrupole_coupling_mm_per_s": -0.18}, "Sb2": {"isomer_shift_mm_per_s": 0.71, "quadrupole_coupling_mm_per_s": 0.91, "Vzz_1e21_V_per_m2": -2.08, "asymmetry": 0.88, "Vzz_axis": "along c"}, "Sb3": {"isomer_shift_mm_per_s": 0.85, "quadrupole_coupling_mm_per_s": 0.3, "Vzz_1e21_V_per_m2": -0.69, "asymmetry": 0.49, "Vzz_axis": "along a"}}, "mean_isomer_shift_mm_per_s": 0.77}, "ground_state": {"method": "r²SCAN+rVV10", "program": "dft", "energy_above_hull_meV_per_atom": 75, "magnetic_order": "none"}, "notes_on_the_results": {"notes": ["At Sb1, a coarser mesh of k-points changes the quadrupole coupling by 0.06 mm/s.", "So its gradient, in 10²¹ V/m², isn't given as a value: Vzz = +0.41 along a and η = 0.21.", "At Sb3, a coarser mesh of k-points changes the quadrupole coupling by 0.06 mm/s.", "By Löwdin's projections, Sb1's valence shell holds 1.55 s and 3.87 p electrons, of which the p orbital along the axis of Vzz holds 1.30 electrons, and the two across it 1.29 each on average; Sb2's valence shell holds 1.56 s and 3.86 p electrons, of which the p orbital along the axis of Vzz holds 1.30 electrons, and the two across it 1.28 each on average; Sb3's valence shell holds 1.57 s and 3.88 p electrons, of which the p orbital along the axis of Vzz holds 1.30 electrons, and the two across it 1.29 each on average. These counts move charge from anions to cations, so they compare only between sites with like neighbours, and to about 0.03 electron. In our tests an imbalance of under 0.2 electron followed the gradient poorly. In a few test crystals an s electron was worth about −19 mm/s of shift, and a p electron +1.", "The remaining notes are on the crystal's structure and ground state.", "Spin–orbit coupling takes the ground state's density of states at the Fermi level from 0.56 to 0.41 per eV per atom. So large a change may come from a sharp peak, and is then unreliable."]}, "run_times": {"this_property": ["r²SCAN+rVV10 single point with electric field gradients, 2 runs (10 atoms): 25 s (560 k-points) and 38 s (1,200 k-points) on 16 vCPUs.", "r²SCAN+rVV10 single point (10 atoms, 288 k-points): 49 s on 16 vCPUs (Intel Xeon).", "Together these used 30 vCPU-minutes."]}}